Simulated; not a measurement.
{"formula": "CdSe", "space_group": "P6_3mc", "property": "a dopant's or impurity's charge states, levels and formation energy", "of": {"defect": "Al on Cd's site"}, "series": ["Guests on Cd's site in CdSe (P6_3mc)", "Al on Cd's site in different crystals"], "results": {"r²SCAN+rVV10": {"method": {"name": "r²SCAN+rVV10 supercell at one k-point, searched from several starting structures in PBEsol, corrected for its size, and set against HSE06's band edges, with the energies of the states that are stable or nearly so from a larger supercell of 96 atoms at four k-points", "program": "VASP 6.6.1 for the supercells and the alignment of the band edges, and our DFT code for the host's permittivities, gap in HSE06 and competing phases, with our own scripts for the search, the relaxations and the size correction", "known_error": "As it's run here, 16 levels of single donors were 0.12 eV from measured ones on average, or 39% of their mean depth. It gave no value for 4 more, which may be the harder ones. The tests of the method as it's run here weren't blind: the calculation, and our rules for which values count, were refined after results on those cases had been seen, though nothing was fitted to them. With earlier builds and no larger supercell, a blind test missed our pass mark on 20 donors, whose depths were 0.15 eV from measured ones on average (75% of the mean depth). Formation energies were checked only for 8 interstitial 3d metals in Si, and were 0.43 eV (16%) from measured ones on average, and mostly too low.", "formation_energies": "They are VASP's, all raised by 0.04 eV, which is our DFT code's difference from it on single points at a charge of +1, each with its own elements. That is because VASP's PAW files here are lighter."}, "values": {"host_band_gap_in_HSE06_eV": 1.58, "stable_charges": [1, 0], "transition_levels": [{"charges": "+1/0", "rests_on": "a hydrogen-like model with r²SCAN's band mass", "above_valence_band_eV": 1.57, "below_conduction_band_eV": 0.02, "kind": "shallow donor"}], "formation_energy_with_fermi_level_at_valence_band_top_eV": {"+1": -1.36, "0": 0.21}, "formation_energy_with_fermi_level_in_mid_gap_eV": -0.56, "growth_for_these_energies": {"favours_the_defect": "most", "chemical_potentials_from_elements_at_0_K_eV": {"Al": -0.44, "Cd": 0.0}, "in_equilibrium_with": ["elemental Cd", "solid CdAl₂Se₄ from the Materials Project"]}}, "bader_charges": {"method": "Bader's partition of r²SCAN+rVV10's density in our DFT code, on VASP's structures and spins, in units of e. They are usually much smaller than formal charges.", "by_the_cell's_charge": {"+1": {"guest": 2.24, "atom_that_it_replaces": 0.82, "nearest_neighbours": [{"element": "Se", "count": 4, "mean_charge": -1.08, "in_the_perfect_crystal": -0.82}]}}}, "second_code": {"method": "Our DFT code repeated the stable states in r²SCAN+rVV10 as single points on VASP's structures and spins, with its own PAW files and its own energies of the elements. It then searched each for a lower electronic state, with the spin free and the atoms held. The structures, the band edges, any change in a larger supercell and any hydrogen-like estimate are taken from the first calculation, so those aren't checked.", "formation_energy_from_the_elements_in_mid_gap": {"VASP_eV": -1.04, "dft_eV": -1.0, "difference_as_percent": 3.4}, "search_by_charge": {"+1": "It found no state more than 0.05 eV lower."}}}, "HSE06": {"method": {"name": "HSE06 supercell at one k-point, with the atoms relaxed from where r²SCAN+rVV10 left them after a search in PBEsol, and corrected for its size, with r²SCAN+rVV10's changes of energy in a larger supercell of 96 atoms at four k-points", "program": "Our DFT code, after the semilocal runs in VASP 6.6.1, with our own scripts for the search, the relaxations and the size correction", "known_error": "As it's run here, 19 levels of single donors were 0.10 eV from measured ones on average, or 32% of their mean depth. It gave no value for 1 more, which may be the harder ones. The tests of the method as it's run here weren't blind: the calculation, and our rules for which values count, were refined after results on those cases had been seen, though nothing was fitted to them. With an earlier build of VASP, no larger supercell and the atoms held, a blind test missed our pass mark on 20 donors, whose depths were 0.13 eV from measured ones on average (59% of the mean depth)."}, "values": {"host_band_gap_eV": 1.58, "stable_charges": [1, 0], "transition_levels": [{"charges": "+1/0", "rests_on": "a hydrogen-like model with r²SCAN's band mass", "above_valence_band_eV": 1.57, "below_conduction_band_eV": 0.02, "kind": "shallow donor"}]}}, "DD-RSH-CAM": {"method": {"name": "DD-RSH-CAM supercell at one k-point, with the atoms relaxed from where r²SCAN+rVV10 left them after a search in PBEsol, and corrected for its size, with r²SCAN+rVV10's changes of energy in a larger supercell of 96 atoms at four k-points", "program": "Our DFT code, after the semilocal runs in VASP 6.6.1, with our own scripts for the search, the relaxations and the size correction", "known_error": "As it's run here, 20 levels of single donors were 0.15 eV from measured ones on average, or 50% of their mean depth, and mostly too deep. The tests of the method as it's run here weren't blind: the calculation, and our rules for which values count, were refined after results on those cases had been seen, though nothing was fitted to them. With an earlier build of VASP, no larger supercell and the atoms held, a blind test missed our pass mark on 17 donors, whose depths were 0.19 eV from measured ones on average (79% of the mean depth)."}, "values": {"host_band_gap_eV": 2.1, "stable_charges": [1, 0], "transition_levels": [{"charges": "+1/0", "rests_on": "a hydrogen-like model with r²SCAN's band mass", "above_valence_band_eV": 2.09, "below_conduction_band_eV": 0.02, "kind": "shallow donor"}]}}}, "agreement": "The functionals r²SCAN+rVV10, HSE06 and DD-RSH-CAM agree that this defect can turn positive (a donor level), and that it is stable at a charge of +1 and 0. A level counts here however deep it is, and needn't dope the crystal. The one level that can be compared is (+1/0): r²SCAN+rVV10, HSE06 and DD-RSH-CAM make it shallow by the same hydrogen-like model, and differ by 1% of the gap. These results aren't independent: the hybrids start from r²SCAN+rVV10's structures and spins, or from each other's, and try no other charge, and r²SCAN+rVV10 takes HSE06's band edges.", "formation_energy_from_the_elements_in_mid_gap": {"about": "The guest comes from its element at 0 K, and any atom that it replaces returns to its own, so no compound limits their chemical potentials. The Fermi level is in the middle of HSE06's gap, and each method has its own lowest charge there. The elements have r²SCAN's structures and magnetic orders in each method, but for weak moments and moves worth under 0.05 eV, and any change that r²SCAN found in a larger supercell is added in each. Unless it's noted otherwise, the r²SCAN and rev-vdW-DF2 values are VASP's, shifted by our DFT code's difference from it on single points in r²SCAN. The HSE06 value comes from the same code and supercells as its levels, with no dispersion forces. The rev-vdW-DF2 value comes from single points in VASP on r²SCAN's structures and spins, at each charge within 0.5 eV of the lowest in r²SCAN. HSE06's and rev-vdW-DF2's formation energies haven't been checked against measurements.", "r²SCAN+rVV10": {"program": "VASP, shifted towards our DFT code", "charge": 1, "energy_eV": -1.0}, "HSE06": {"program": "our DFT code", "charge": 1, "energy_eV": -1.06, "by_charge_with_fermi_level_at_valence_band_top_eV": {"+1": -1.85}}, "rev-vdW-DF2": {"program": "VASP, shifted towards our DFT code", "charge": 1, "energy_eV": -1.14}, "agreement": {"on_the_sign": "they agree", "spread_eV": 0.14, "spread_as_percent_of_the_mean_size": 13}}, "explaining_quantities": {"about": "These are for the first supercell, and the charges that came out stable, except those whose energy is only an estimate. Each functional relaxes from the last one's structure, and stops once it's predicted to gain under 8 meV more (16 in r²SCAN, after its first step), so distances may be a few hundredths of an Å off its own minimum, or still the last one's. One k-point can split bonds that should be equal, by as much as 6% for a soft centre in a narrow gap, and so a splitting of that size doesn't show a real distortion. A guest's move off its site may be false too. Orbitals are Kohn–Sham ones at the supercell's one k-point, which misses the band edges, and count from that functional's own valence-band top with no correction for the cell's charge, so they aren't transition levels. The nearest atoms needn't all be bonded.", "host_band_edges_on_r²SCAN+rVV10's_structure_with_the_mean_potentials_aligned": {"r²SCAN+rVV10": {"valence_band_top_eV": 0.0, "conduction_band_bottom_eV": 1.07}, "HSE06": {"valence_band_top_eV": -0.29, "conduction_band_bottom_eV": 1.3}}, "host_static_permittivity_in_r²SCAN_principal_values": [9.4, 9.4, 9.9], "r²SCAN+rVV10": {"moments_and_shares": "within VASP's atomic spheres", "nearest_atoms_of_the_replaced_atom_Å": {"Se": [2.64, 2.64, 2.64, 2.65]}, "by_charge": {"+1": {"nearest_atoms_Å": {"Se": [2.42, 2.42, 2.42, 2.43]}, "guest_off_its_site_Å": 0.01, "largest_move_of_a_host_atom_Å": 0.23, "the_cell's_moment_μB": 0, "highest_filled_orbital": {"eV": -0.26, "percent_on_the_guest": 0}, "lowest_empty_orbital": {"eV": 2.04, "percent_on_the_guest": 1}}}}, "HSE06": {"moments_and_shares": "Hirshfeld's and Voronoi's, in our DFT code", "nearest_atoms_of_the_replaced_atom_Å": {"Se": [2.64, 2.64, 2.64, 2.65]}, "by_charge": {"+1": {"no_atom_moved_in_this_functional": true, "nearest_atoms_Å": {"Se": [2.42, 2.42, 2.42, 2.43]}, "guest_off_its_site_Å": 0.01, "largest_move_of_a_host_atom_Å": 0.23, "the_cell's_moment_μB": 0, "highest_filled_orbital": {"eV": -0.28, "percent_on_the_guest": 0}, "lowest_empty_orbital": {"eV": 2.56, "percent_on_the_guest": 2}}}}, "DD-RSH-CAM": {"moments_and_shares": "Hirshfeld's and Voronoi's, in our DFT code", "nearest_atoms_of_the_replaced_atom_Å": {"Se": [2.64, 2.64, 2.64, 2.65]}, "by_charge": {"+1": {"no_atom_moved_in_this_functional": true, "nearest_atoms_Å": {"Se": [2.42, 2.42, 2.42, 2.43]}, "guest_off_its_site_Å": 0.01, "largest_move_of_a_host_atom_Å": 0.23, "the_cell's_moment_μB": 0, "highest_filled_orbital": {"eV": -0.29, "percent_on_the_guest": 0}, "lowest_empty_orbital": {"eV": 3.09, "percent_on_the_guest": 2}}}}}, "structure": {"host": {"relaxed_in": "r²SCAN+rVV10", "relaxed_by": "our DFT code", "cell": {"a": 4.316, "c": 7.043}, "sites": [["Cd", "2b", "1/3", "2/3", 0], ["Se", "2b", "1/3", "2/3", 0.3757]], "starting_structure": "a measured one from the Crystallography Open Database"}, "defect_in_r²SCAN+rVV10": {"supercell_vectors_Å": [[8.633, 0.0, -7.043], [-4.316, 7.476, -7.043], [4.316, 7.476, 7.043]], "the_16_nearest_atoms_from_the_guest_by_charge_Å": {"+1": [["Se", -1.98, -1.14, -0.8], ["Se", 1.97, -1.15, -0.8], ["Se", 0.01, 2.28, -0.8], ["Se", 0.02, 0.01, 2.43], ["Cd", -2.14, -1.25, 3.47], ["Cd", -2.11, -1.21, -3.52], ["Cd", 0.0, 2.51, 3.48], ["Cd", 2.18, -1.24, 3.48], ["Cd", 0.02, 2.46, -3.51], ["Cd", 2.17, 3.7, 0.04], ["Cd", 2.13, -1.23, -3.51], ["Cd", -4.29, 0.03, 0.04], ["Cd", 4.3, 0.02, -0.02], ["Cd", 2.12, -3.74, 0.03], ["Cd", -2.13, -3.74, -0.02], ["Cd", -2.17, 3.71, -0.02]]}}}, "notes": {"on all the methods": ["Charges from +1 to −1 were calculated, in a supercell of 48 atoms whose images lie 11.1 Å apart. There, at one mean-value k-point, away from Γ, VASP relaxed 17 defect structures with PBEsol, and then, with r²SCAN+rVV10, the best at each charge that the defect held. A relaxation stops, often at its first step in the second functional, once it is predicted to gain under 4 meV more in the first or 8 meV in the second (16 after its first step), and that gain is counted. One that runs out of steps may have up to 50 meV left. The size correction (after Kumagai and Oba) uses a static permittivity of 9.4 to 10.0 by axis. Of the structures in PBEsol, 4 began from random distortions, at a charge of +1. Where PBEsol left other forms near the best there, the lowest few were relaxed in r²SCAN+rVV10 too. Last, one in PBEsol began from the best structure of a nearby charge. That stage found no clearly lower state that is counted.", "At a charge of +1, it has 4 Se at 2.42 Å, where Cd had 4 Se at 2.64 Å.", "At a charge of −1 the extra electrons spread widely from each of the search's usual starting structures that settled in PBEsol, whose conduction band lies too low. So four distorted starting structures were relaxed again at a k-point where that band lies 0.75 eV higher. The lowest structure that kept those electrons localised was relaxed in r²SCAN+rVV10 at the usual k-point, and kept them there too.", "Only the nearest neighbours are listed, so longer bonds may be left out.", "Every value leaves out spin–orbit coupling, which in r²SCAN+rVV10 narrows the host's gap by 0.12 eV (11%).", "The host was relaxed with its symmetry kept. On a coarser k-mesh that both codes took, VASP's gap with the supercell's PAW files differs from our DFT code's in HSE06 by −0.005 eV (−0.3%), and in DD-RSH-CAM by +0.011 eV (+0.5%).", "DD-RSH-CAM's share of exact exchange comes from the electronic permittivity in r²SCAN, and wasn't made self-consistent. Fitted to the screening in the random-phase approximation on r²SCAN's bands, its inverse range is 1.19 Å⁻¹.", "The search can still miss a lower structure. In 91 settled defects of a random sample, twelve further random starting structures at each charge that they held lowered the least energy at some Fermi level by over 0.1 eV in 11, in r²SCAN's first supercell. The median of those falls was 0.4 eV (17% of the gap), and the largest 1.9 eV. Counting unstable charges too, 27 of 424 states fell by over 0.1 eV. This record's values include no such further random structures.", "To scale any error here, 0.1 eV is 6.3% of this crystal's gap in HSE06. The tests and other runs of ours that the methods' notes cite mostly used earlier builds of the programs."], "on r²SCAN+rVV10": ["Aligned by the mean electrostatic potential, HSE06's valence-band top lies 0.29 eV below r²SCAN+rVV10's, and its conduction-band bottom 0.22 eV above r²SCAN+rVV10's, whose gap is 1.07 eV with the supercell's settings. Unless it is said below, a deep level stays put while those edges move, so its depth changes by that edge's shift.", "With r²SCAN+rVV10, VASP also relaxed the states that are stable or nearly so in a larger supercell, of 96 atoms whose images lie 14.1 Å apart, and corrected them likewise. That changed their energies by 0.00 eV at +1. In that cell they and the perfect crystal were last relaxed with four k-points in place of one, which by itself changed their energies by up to 0.01 eV. The results include those changes, while the structures are the first cell's. Any other charge takes the change of the nearest one that was repeated. Counting from the valence-band top, the first cell alone gave (+1/0) shallow, about 0.017 eV from the conduction-band bottom by a hydrogen-like model.", "The level (+1/0) is shallow: no deeper state of its electron was found by a search that began in PBEsol, and a hydrogen-like model with a calculated band mass of 0.11 free-electron masses binds it by roughly 0.017 eV.", "With the Fermi level at the valence-band top, the formation energy is 4.07 eV at a charge of −1. By these runs that charge is never stable, and in a larger cell the defect may not keep it.", "With the Fermi level less than 1.36 eV above the valence-band top its energy is below zero, so it would form until it had pushed the Fermi level back.", "The chemical potentials rest on energies at 0 K in r²SCAN+rVV10, by our DFT code, of the elements, the host and any competing phases, each relaxed within its symmetry and searched for lower magnetic states in small cells. Those phases were picked from lists of known and predicted crystals by earlier calculations and learned potentials' estimates, so one may have been missed. Unmeasured cells that seem to be only the host with a little of the guest weren't counted."], "on HSE06": ["Our DFT code then relaxed the perfect cell and three of the defect's structures in HSE06, on the same lattice but without dispersion forces. The perfect cell's atoms hardly moved. The valence-band top and the gap of 1.58 eV are HSE06's by our DFT code for the crystal's own cell, whose atoms were relaxed likewise, but on a k-mesh and with its symmetry kept. That hardly changed the gap.", "At each structure's end our DFT code searched for a lower electronic state, with the net spin free. The atoms were held in that search, so it can miss a state that is lower only once they have moved. For the states that count it found none more than 0.03 eV lower.", "With r²SCAN+rVV10, VASP also relaxed the states that are stable or nearly so in a larger supercell, of 96 atoms whose images lie 14.1 Å apart, and corrected them likewise. That changed their energies by 0.00 eV at +1. In that cell they and the perfect crystal were last relaxed with four k-points in place of one, which by itself changed their energies by up to 0.01 eV. HSE06 wasn't run in that cell, and its energies at those charges are given the same changes. Any other charge takes the change of the nearest one that was repeated.", "As the Fermi level rises through the gap, the defect's charge goes from +1 to 0. (+1/0) is shallow: no deeper state of its electron was found, and a hydrogen-like model with a calculated band mass of 0.11 free-electron masses binds it by roughly 0.017 eV. No negative state was found to be stable in the gap.", "Counting from the valence-band top, the study from r²SCAN+rVV10's energies, in the same gap, has (+1/0) shallow, about 0.017 eV from the conduction-band bottom by a hydrogen-like model.", "In HSE06 some of the charge is in a band at a charge of 0, so that state is left out.", "The defect's own relaxation in HSE06 gained 0.00 eV at +1 and 0.02 eV at −1.", "These further numbers aren't settled. A state at a charge of 0 isn't counted, since some of the charge is in a band. If it is counted, then by HSE06's own states, at +1, 0 and −1, (+1/0) lies 0.76 eV inside the conduction band. The energy of so spread an electron depends on the cell. At its one k-point, the perfect crystal's lowest empty level lies 1.09 eV above the conduction-band bottom, and the electron gains up to 0.10 eV by exchange with itself.", "A shallow level's depth isn't the hybrid's own, since the model takes the mass and permittivity that the study in r²SCAN used."], "on DD-RSH-CAM": ["Our DFT code then relaxed the perfect cell and three of the defect's structures in DD-RSH-CAM, on the same lattice but without dispersion forces. The perfect cell's atoms hardly moved. The valence-band top and the gap of 2.10 eV are DD-RSH-CAM's by our DFT code for the crystal's own cell, whose atoms were relaxed likewise, but on a k-mesh and with its symmetry kept. That hardly changed the gap. DD-RSH-CAM's share of exact exchange falls from 100% at short range to 16% at long range, which is the inverse of the crystal's electronic permittivity, and is half way between at 0.4 Å.", "At each structure's end our DFT code searched for a lower electronic state, with the net spin free. The atoms were held in that search, so it can miss a state that is lower only once they have moved. For the states that count it found none more than 0.03 eV lower.", "With r²SCAN+rVV10, VASP also relaxed the states that are stable or nearly so in a larger supercell, of 96 atoms whose images lie 14.1 Å apart, and corrected them likewise. That changed their energies by 0.00 eV at +1. In that cell they and the perfect crystal were last relaxed with four k-points in place of one, which by itself changed their energies by up to 0.01 eV. DD-RSH-CAM wasn't run in that cell, and its energies at those charges are given the same changes. Any other charge takes the change of the nearest one that was repeated.", "As the Fermi level rises through the gap, the defect's charge goes from +1 to 0. (+1/0) is shallow: no deeper state of its electron was found, and a hydrogen-like model with a calculated band mass of 0.11 free-electron masses binds it by roughly 0.017 eV. No negative state was found to be stable in the gap.", "Counting from the valence-band top, the study from r²SCAN+rVV10's energies, in HSE06's gap of 1.6 eV, has (+1/0) shallow, about 0.017 eV from the conduction-band bottom by a hydrogen-like model.", "In DD-RSH-CAM some of the charge is in a band at a charge of 0, so that state is left out.", "The defect's own relaxation in DD-RSH-CAM gained 0.00 eV at +1 and 0.02 eV at −1.", "These further numbers aren't settled. A state at a charge of 0 isn't counted, since some of the charge is in a band. If it is counted, then by DD-RSH-CAM's own states, at +1, 0 and −1, (+1/0) lies 0.60 eV inside the conduction band. The energy of so spread an electron depends on the cell. At its one k-point, the perfect crystal's lowest empty level lies 1.10 eV above the conduction-band bottom, and the electron gains up to 0.26 eV by exchange with itself.", "A shallow level's depth isn't the hybrid's own, since the model takes the mass and permittivity that the study in r²SCAN used."]}, "run_times": ["HSE06 single point, with a search for lower states, in our DFT code (48 atoms): 189 s on 8 vCPUs (AMD EPYC).", "HSE06 relaxation, with a search for lower states, in our DFT code, 4 runs (48 atoms): 92 to 480 s each on 8 vCPUs (AMD EPYC, Intel Xeon).", "HSE06 band edges of the host in our DFT code (4 atoms): 6 s on 16 vCPUs (AMD EPYC).", "HSE06 relaxation of the host's own cell in our DFT code (4 atoms): 55 s on 8 vCPUs (Intel Xeon).", "DD-RSH-CAM single point, with a search for lower states, in our DFT code (48 atoms): 236 s on 8 vCPUs (AMD EPYC).", "DD-RSH-CAM relaxation, with a search for lower states, in our DFT code, 4 runs (48 atoms): 107 to 721 s each on 8 vCPUs (AMD EPYC, Intel Xeon).", "DD-RSH-CAM band edges of the host in our DFT code (4 atoms): 9 s on 16 vCPUs (AMD EPYC).", "DD-RSH-CAM relaxation of the host's own cell in our DFT code (4 atoms): 51 s on 8 vCPUs (Intel Xeon).", "HSE06 single point of a reference in our DFT code, 2 runs (1 to 2 atoms): 11 to 17 s each on 8 vCPUs (AMD EPYC).", "r²SCAN+rVV10 single point, with a search for lower states, in our DFT code, 2 runs (48 atoms): 43 to 96 s each on 8 vCPUs (AMD EPYC, Intel Xeon).", "r²SCAN+rVV10 single point of a reference in our DFT code, 2 runs (1 to 2 atoms): 2 to 4 s each on 8 vCPUs (AMD EPYC)."]}